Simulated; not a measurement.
{"formula": "Y2BrCl2", "space_group": "C2/m", "property": "band gap", "method": {"name": "HSE06, without phonons or spin–orbit coupling, but for the values that name the coupling", "program": "dft", "known_error": "In our tests on 150 semiconductors to which it gave 1 to 4 eV, HSE06 missed the measured gap by 0.3 eV on average, and was up to about 1 eV too narrow in ionic ones."}, "notes": ["HSE06's band edges were sought on its k-mesh, at points where the ground state's bands lie at or near their edges, and where its own levels pointed to a narrower gap. So a place that symmetry doesn't fix is usually taken from those bands, and is only rough.", "Coordinates of k are in the reciprocal axes of the conventional cell."], "caution": "The crystal's structure or ground state is in some doubt; see the notes after the results.", "values": {"band_gap_eV": 1.2, "gap_type": "indirect", "valence_top_at": "zone-boundary point k = (1, 0, −0.5)", "conduction_bottom_at": "near k = (1, 0.43, 0)", "least_direct_gap_eV": 1.31, "least_direct_gap_at": "zone-boundary point k = (1, 0, −0.5)", "band_gap_with_spin_orbit_eV": 1.2}, "structure": {"cell": {"a": 15.039, "b": 3.864, "c": 10.283, "beta": 117.23}, "sites": [["Y", "4i", 0.0904, 0, 0.4511], ["Y", "4i", 0.3653, 0, 0.2136], ["Br", "4i", 0.1497, 0, 0.0134], ["Cl", "4i", 0.2713, 0, 0.3853], ["Cl", "4i", 0.4469, 0, 0.7563]], "relaxed_in": "r²SCAN+rVV10", "starting_structure": "a calculated one from the Open Quantum Materials Database"}, "ground_state": {"method": "r²SCAN+rVV10", "program": "dft", "energy_above_hull_meV_per_atom": 0, "band_gap_eV": 0.83, "magnetic_order": "none"}, "notes_on_the_results": {"notes": ["Spin–orbit coupling doesn't change the gap in r²SCAN on this structure, and so is taken not to change HSE06's.", "The remaining notes are on the crystal's structure and ground state.", "The crystal's strongest bonds, judged by their lengths, formed layers before its relaxation, and now form a three-dimensional network."]}, "run_times": {"this_property": ["HSE06 single point with band energies (10 atoms, 81 k-points, bands at 10 k-points): 22 s on 16 vCPUs (AMD EPYC).", "r²SCAN single point, 2 runs (10 atoms): 7 s (36 k-points) and 16 s (160 k-points) on 4 vCPUs (Intel Xeon).", "r²SCAN single point with band energies (10 atoms, 96 k-points, bands at 142 k-points): 8 s on 16 vCPUs (AMD EPYC).", "r²SCAN single point with band energies (10 atoms, 96 k-points, bands at 42 k-points): 23 s on 4 vCPUs (Intel Xeon).", "r²SCAN+SOC single point with band energies (10 atoms, 60 k-points, with a search for the band edges over many further k-points): 12 s on 16 vCPUs (Intel Xeon).", "Together these used 14 vCPU-minutes.", "Of these, the runs added for a study of the band edges with spin–orbit coupling (methods run: r²SCAN, r²SCAN+SOC) used 8.4 vCPU-minutes.", "A calculation may also rest on runs that weren't added for it."]}}